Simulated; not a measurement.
{"formula": "YAuTe2", "space_group": "Cm", "property": "Bader charges", "method": {"name": "r²SCAN+rVV10, with Bader's analysis of the density", "program": "our DFT code", "known_error": "In our tests on over 100 crystals, our DFT code's and VASP's mean charges of an element differed by 0.01 e in the median, and by about 0.3 e at most, in perchlorates, where our DFT code's match a calculation with all the electrons."}, "notes": ["Sites are numbered by element in the order of the structure's list, and are given only where an element's atoms differ by 0.05 e or more.", "A Bader charge is not an oxidation state: in a salt it's usually smaller, and in an alloy it also counts how the atoms share the space.", "Our own script averages the atoms' charges, and gives any maximum of the density on a bond between two like atoms of a non-metal or metalloid to those atoms.", "The values leave out spin–orbit coupling.", "The remaining notes are on the crystal's structure and ground state.", "Without spin–orbit coupling, a narrow gap in r²SCAN+rVV10 of a compound of Sb, Te, Hg or Tl can be too wide as well as too narrow.", "With spin–orbit coupling a gap in r²SCAN+rVV10 is usually too narrow, so it needn't be nearer the real one than the gap without."], "caution": "The crystal's structure or ground state is in some doubt; see the notes after the results.", "values": {"mean_charges_e": {"Y": 1.83, "Au": -0.58, "Te": -0.62}, "charges_of_unlike_sites_e": {"Y1": 1.86, "Y2": 1.8, "Te1": -0.55, "Te2": -0.27, "Te3": -0.84}, "mean_basin_volumes_Å3": {"Y": 16.0, "Au": 25.7, "Te": 37.1}}, "structure": {"cell": {"a": 14.331, "b": 8.097, "c": 4.15, "beta": 105.75}, "sites": [["Y", "2a", 0, 0, 0], ["Y", "2a", 0.4165, 0, 0.9648], ["Au", "4b", 0.0662, 0.2734, 0.4915], ["Te", "2a", 0.1758, 0, 0.7424], ["Te", "2a", 0.6353, 0, 0.1261], ["Te", "4b", 0.3732, 0.2702, 0.4264]], "relaxed_in": "r²SCAN+rVV10", "starting_structure": "a calculated one from the Alexandria database"}, "ground_state": {"method": "r²SCAN+rVV10", "program": "our DFT code", "energy_above_hull_meV_per_atom": 58, "magnetic_order": "none"}, "notes_on_the_results": {"notes": ["The remaining notes are on the crystal's structure and ground state.", "Another structure of this formula, one from Alexandria in space group Cm too but with its atoms arranged differently, lies 15 meV per atom below the crystal."]}, "run_times": {"this_property": ["Our DFT code, r²SCAN+rVV10 single point with Bader charges (8 atoms, 192 k-points): 52 s on 4 vCPUs (AMD EPYC)."]}}